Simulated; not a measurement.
{"formula": "WFe6Al5", "space_group": "Cmmm", "property": "orbital make-up of the electronic states", "method": {"name": "r²SCAN, with Löwdin's projections of the states", "program": "our DFT code", "known_error": "In our tests on 61 crystals, our DFT code and VASP agreed within 0.05 eV on a centre and 1 point on a share nine times in ten, but another choice of orbitals often changes a share by 10 to 60% of itself, and typically moves a centre by 0.1 eV, or by 0.3 for an early metal's d and 0.7 for a metal's p."}, "notes": ["Our DFT code projects the states on free atoms' orbitals, made orthogonal by Löwdin's method, and our own script averages over energy, so counts and shares are approximate.", "A shell's centre is the mean energy of the middle 80% of its filled states, over all its element's atoms, and its marks are the means around their 10% and 90% points. Its count includes its share of the bonds, so a formally empty shell has one too.", "Energies are from the Fermi level, and states are counted down to −12 eV, or −17 for W 5d and Al 3p. A shell may have gaps between its marks, so its centre is a mean and needn't be a level. Weight in a distant band can pull a mark far out, and the centre too.", "Densities of states are of both spins, and are converged to about 5%, except beside narrow peaks and in dips. Those at the Fermi level are averaged over about 0.1 eV, so beside a steep edge they take in its tail.", "The rest of the states lies in shells that aren't named, such as most elements' outer s, or in no orbital, as between the atoms. Most metals' empty p shells aren't projected on, so their neighbours' counts and shares take in part of that weight.", "These states are calculated without spin–orbit coupling, which would split W 5d.", "The remaining notes are on the crystal's structure and ground state.", "r²SCAN puts the magnetic metals Cr, Fe and Co too low in energy beside many of their compounds, so one that has been made can seem unstable, most of all where that element is among its competing phases.", "r²SCAN can give a metal moments that are too large, or that the real one lacks, and can choose the wrong order."], "values": {"filled_shells": {"W 5d": {"electrons_per_atom": 5.0, "centre_eV": -3.4, "lower_mark_eV": -5.6, "upper_mark_eV": -1.6}, "Fe 3d": {"electrons_per_atom": 7.0, "centre_eV": -2.04, "lower_mark_eV": -4.1, "upper_mark_eV": -0.5}, "Al 3p": {"electrons_per_atom": 2.4, "centre_eV": -4.04, "lower_mark_eV": -7.7, "upper_mark_eV": -1.3}}, "states_at_the_fermi_level_per_eV_per_atom": 0.52, "mean_states_per_eV_per_atom_in_ranges_from_the_fermi_level": {"−1.5 to 0 eV": 1.03, "−0.3 to 0 eV": 0.68, "0 to 0.3 eV": 0.49, "0 to 1.5 eV": 0.59}, "shares_at_the_fermi_level_percent": {"Fe 3d": 82, "Al 3p": 7, "W 5d": 3, "the rest": 8}, "states_at_the_fermi_level_per_eV_per_atom_of_its_element": {"W 5d": 0.2, "Fe 3d": 0.85, "Al 3p": 0.093}}, "structure": {"cell": {"a": 4.152, "b": 12.301, "c": 5.725}, "sites": [["W", "2a", 0, 0, 0], ["Fe", "4l", 0, 0.5, 0.2477], ["Fe", "8n", 0, 0.1668, 0.2536], ["Al", "2d", 0, 0, 0.5], ["Al", "4i", 0, 0.3344, 0], ["Al", "4j", 0, 0.3372, 0.5]], "relaxed_in": "r²SCAN", "starting_structure": "a calculated one from the Alexandria database"}, "ground_state": {"method": "r²SCAN", "program": "our DFT code", "energy_above_hull_meV_per_atom": 75, "magnetic_order": "antiferromagnetic"}, "notes_on_the_results": {"notes": ["Within 1.5 eV of the Fermi level the density of states, per eV and atom and averaged over about 0.1 eV, is highest (1.45) at −0.85 eV. Within 1.5 eV of the Fermi level it is lowest (0.49) at +0.10 eV."]}, "run_times": {"this_property": ["Our DFT code, r²SCAN single point with density of states (12 atoms, 486 k-points, 3,468-point k-mesh for the density of states, spin-polarised): 5.0 min on 16 vCPUs (AMD EPYC)."]}}